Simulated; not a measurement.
{"material": "amorphous Zn₂₉In₂₇Ge₂₃Sn₂₁ oxide", "family": "amorphous oxide semiconductors", "design": {"base": "Sn", "second": "In", "second_percent": 27, "third": "Ge", "third_percent": 23, "fourth": "Zn", "fourth_percent": 29}, "nominal_atomic_percent": {"Ge": 8.93, "In": 10.49, "O": 61.17, "Sn": 8.16, "Zn": 11.26}, "method": "The learned potential PET-MAD-S 1.6 cooled 6 melts of about 98 atoms (starting temperature 3400 to 4000 K) at 76 to 88 K/ps, with its pressure corrected to DFT's, to 45% of their starting temperature, and then to 300 K in a few ps. r²SCAN+rVV10 then relaxed each glass's atoms and volume at 0 K. Springs kept the hot anions from pairing. So fast a quench leaves more disorder than a real glass has, and the composition may really crystallise or unmix. VASP then calculated the cells in r²SCAN+rVV10 at one k-point, without spin. A cell counts as relaxed if no force is over 0.15 eV/Å. A learned potential proposes how the ions follow a strain or a field, and directions in which it slides are pinned. That can leave one cell's modulus a fifth too high. The moduli are Voigt's averages, an upper bound. Neighbours are counted within 1.32 times the cation's usual distance to its three nearest anions, and their means are over the cations. The mean bond length averages each kind of bond's median. The formation energy is from the elements' crystals and molecules, whose runs had their own cutoff and k-meshes, with no correction. The electrons' responses are plain r²SCAN's. ε∞ is from our DFT code, by perturbation theory on a 3×3×3 mesh, with the cells as VASP had relaxed them. The ions' part of κ is VASP's, with Born charges from a finite field at one k-point. The spectrum is VASP's, of independent electrons on a 3×3×3 mesh, with the empty bands raised by HSE06's shift. Tauc's line is fitted where α is 30,000 to 200,000 per cm, and no gap is given where it ends well below the cells' lowest transitions. The index is at 633 nm, from our DFT code's ε∞, with that spectrum's dispersion.", "check_against_measurements": {"summary": "Against measurements on dense films and bulk glasses of oxides and oxynitrides, this method's mean error, and its root-mean-square error in a change, were: density 1% low and 5% (45 cases); Young's modulus 18% low and 21% (29 cases); index 1% high and 3% (34 cases); dielectric constant κ 3% low and 37% (76 cases); Tauc gap 13% low and 23% (31 cases, and 1 with no value). Over amorphous materials of all sorts, they were 1% high and 2% for 50 bond lengths, and 1% high and 13% for 53 coordination numbers. No formation energy or thermal conductivity was compared. Those cases had ε∞ from VASP's finite field at one k-point, so the index and κ with our DFT code's ε∞ haven't been compared with measurements.", "properties": {"density": {"bar": "met", "least_change_taken_as_resolved": "12%"}, "Young's modulus": {"bar": "missed, with an error in a change of 21% (23% among films), against a bar of 11% and 64% for predicting no change", "least_change_taken_as_resolved": "26%"}, "refractive index": {"bar": "missed, with an error in a change of 4.1% among films, against a bar of 3.5% and 19% for predicting no change", "least_change_taken_as_resolved": "7%"}, "dielectric constant κ": {"bar": "missed, with an error in a change of 37% (45% among films), against a bar of 15% and 90% for predicting no change", "least_change_taken_as_resolved": "57%"}, "mean bond length": {"bar": "missed, with an error in a change of 2.7% among films, against a bar of 2% and 22% for predicting no change", "least_change_taken_as_resolved": "4%"}, "mean coordination number": {"bar": "missed, with an error in a change of 13% (15% among films), against a bar of 10% and 69% for predicting no change", "least_change_taken_as_resolved": "17%"}}}, "density_g_per_cm3": {"mean": 5.984, "standard_error": 0.037, "cells": 6}, "youngs_modulus_gpa": {"mean": 102.894, "standard_error": 2.83, "cells": 6}, "refractive_index": {"mean": 2.048, "standard_error": 0.009, "cells": 4}, "static_dielectric_constant": {"mean": 14.409, "standard_error": 0.978, "cells": 4}, "mean_coordination": {"mean": 5.044, "standard_error": 0.034, "cells": 6}, "mean_bond_length_angstrom": {"mean": 2.015, "standard_error": 0.003, "cells": 6}, "formation_energy_ev_per_atom": {"mean": -1.731, "standard_error": 0.003, "cells": 6}, "reuss_lower_bound_on_youngs_modulus_gpa": 92.879, "neighbours": {"Ge": {"O": {"number": 4.528, "median_distance_angstrom": 1.795}}, "In": {"O": {"number": 5.645, "median_distance_angstrom": 2.156}}, "O": {"Ge": {"number": 0.665, "median_distance_angstrom": 1.795}, "In": {"number": 0.97, "median_distance_angstrom": 2.156}, "Sn": {"number": 0.753, "median_distance_angstrom": 2.055}, "Zn": {"number": 0.812, "median_distance_angstrom": 1.988}}, "Sn": {"O": {"number": 5.667, "median_distance_angstrom": 2.055}}, "Zn": {"O": {"number": 4.439, "median_distance_angstrom": 1.988}}}, "notes_on_the_results": {"remarks": ["HSE06's highest filled and lowest empty levels at Γ, which may be a defect's, lie 2.54, 2.67, 2.34, 2.53 eV apart in the cells. It puts the six levels on each side of the gap 1.20 eV further apart, on average, than r²SCAN does.", "No Tauc gap is given, since the fitted line ends below the cells' lowest transitions.", "The cells' own indices are 2.021, 2.055, 2.058, 2.059, and those cells' mean density is 5.958 g/cm³."]}, "run_times": ["r²SCAN response to a field in our DFT code, 4 runs (98 to 100 atoms): 28 to 29 s each on one H100."]}